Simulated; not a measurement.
{"formula": "Fe2NbIn", "space_group": "P4/mmm", "property": "plasma frequency and Fermi velocity", "method": {"name": "r²SCAN", "program": "The DFT code and BoltzTraP2 26.3.1", "known_error": "In our tests on 28 metals, its plasma frequencies missed the measured ones by 13% in the median and were mostly too high, most of all in the magnets Fe and FeSn, at 1.7 and 2.6 times the measured."}, "notes": ["BoltzTraP2 interpolated the bands from 990 irreducible k-points. The sums over the Fermi surface are at 300 K, without spin–orbit coupling. The plasma frequency is Drude's, unscreened. All electrons are taken to have one mean free path λ, which isn't calculated. Correlations that make electrons heavier are left out.", "These are the figures of the magnetic order that is given, and can change much with that order.", "The remaining notes are on the crystal's structure and ground state.", "r²SCAN puts the magnetic metals Cr, Fe and Co too low in energy beside many of their compounds, so one that has been made can seem unstable, most of all where that element is among its competing phases.", "r²SCAN can give a metal moments that are too large, or that the real one lacks, and can choose the wrong order."], "values": {"plasma_frequency_eV": 2.48, "rms_fermi_velocity_1e5_m_per_s": 2.63, "resistivity_times_mean_free_path_1e-16_ohm_m2": 23.8, "lowest_plasma_frequency_eV": 2.27, "highest_plasma_frequency_eV": 2.85, "resistivity_times_mean_free_path_along_best_axis_1e-16_ohm_m2": 19.4, "resistivity_times_mean_free_path_along_worst_axis_1e-16_ohm_m2": 26.9}, "structure": {"cell": {"a": 4.336, "c": 3.267}, "sites": [["Nb", "1a", 0, 0, 0], ["Fe", "2e", 0, 0.5, 0.5], ["In", "1c", 0.5, 0.5, 0]], "relaxed_in": "r²SCAN", "starting_structure": "a guess, made by putting other elements into a known structure and scaling its cell"}, "ground_state": {"method": "r²SCAN", "program": "dft", "energy_above_hull_meV_per_atom": 148, "magnetic_order": "antiferromagnetic"}, "notes_on_the_results": {"notes": ["The plasma frequency is 2.27 eV in the ab plane and 2.85 along c, with a root mean square of 2.48. On their own k-mesh, these sums have 0.52 states per eV and atom at the Fermi level.", "The resistivity times λ is 26.9 × 10⁻¹⁶ Ω m² in the ab plane and 19.4 along c, with a harmonic mean of 23.8."]}, "run_times": {"this_property": ["r²SCAN single point with band energies, 8 runs (8 atoms, 720 k-points, spin-polarised): from 12 s (bands at 72 k-points) to 27 s (bands at 320 k-points) on 16 vCPUs (AMD EPYC), summing to 2.8 min.", "BoltzTraP2, band interpolation and Boltzmann transport, 4 runs (8 atoms): from 4 s (10 bands, 165 irreducible k-points) to 9 s (8 bands, 990 irreducible k-points) on 4 vCPUs (AMD EPYC), summing to 23 s.", "Together these used 46 vCPU-minutes."]}}